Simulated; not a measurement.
{"formula": "Mg2Si", "space_group": "Fm-3m", "property": "the optical frequencies, with the atoms that move in each", "method": {"name": "lattice dynamics at Γ, starting from the crystal as relaxed in BEEF-vdW", "program": "VASP 6.6.1", "run_in": "BEEF-vdW", "as_run": ["VASP calculated the vibrations at Γ from displacements in BEEF-vdW, for the relaxed crystal."], "in_general": "The harmonic frequencies at the zone centre of the primitive cell are calculated in the ground state's own method and magnetic order, for a metal or an insulator. They leave out the longitudinal shift, anharmonicity and the rest of the zone, so they can't show that a crystal is stable. Against 15 or more crystals' measurements, r²SCAN's and HSE06's highest frequency was typically 2 or 3% off, more if soft. Our DFT code gives the force constants, or VASP the forces on displaced atoms, from which our own scripts take them. The scripts impose the crystal's symmetry and the acoustic sum rule, and find the modes."}, "notes": ["VASP calculated the vibrations at Γ from displacements in BEEF-vdW, for the relaxed crystal."], "values": {"lowest_optical_vibration_at_Γ_in_cm⁻¹": 258, "highest_vibration_at_Γ_without_the_longitudinal_shift_in_cm⁻¹": 275}, "structure": {"cell": {"a": 6.367}, "sites": [["Mg", "8c", 0.25, 0.25, 0.25], ["Si", "4a", 0, 0, 0]], "relaxed_in": "BEEF-vdW", "starting_structure": "a measured one from the Crystallography Open Database"}, "notes_on_the_results": {"notes": ["Optical vibrations at Γ in cm⁻¹, each with the element that has the largest share of its kinetic energy: 258 (×3, 100% Mg), 275 (×3, 63% Si). In a polar crystal these are the transverse frequencies.", "Each element's frequency in cm⁻¹, if one of its atoms moved in every primitive cell, all in step, with the other atoms held, as a root mean square over sites and directions: Mg 217 and Si 219. The root mean square of all the frequencies at Γ, with the three acoustic ones as zero, is 218 cm⁻¹."]}, "run_times": {"this_calculation": ["VASP, BEEF-vdW forces in one displaced cell for Γ phonons, 4 runs (3 atoms, 6×6×6 k-mesh): 23 to 44 s each on 16 vCPUs (AMD EPYC), summing to 2.4 min."]}}